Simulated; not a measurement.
{"formula": "Th2N2S", "space_group": "P-3m1", "property": "refractive index and optical absorption", "method": {"name": "r²SCAN by independent particles, moved to HSE06's gap, without excitons, local fields, phonons or spin–orbit coupling", "program": "dft", "known_error": "In our tests on 54 crystals with direct gaps over 1.2 eV, it missed the refractive index measured below the gap by 3% on average, while Abbe numbers were about a quarter too high, and absorption near the edge was often only half the measured."}, "notes": ["The onsets share the error of HSE06's gap. In our tests on 150 semiconductors to which it gave 1 to 4 eV, HSE06 missed the measured gap by 0.3 eV on average, and was up to about 1 eV too narrow in ionic ones.", "The remaining notes are on the crystal's structure and ground state.", "The gap in r²SCAN is typically 20 to 30% too narrow, by our tests."], "structure": {"cell": {"a": 4.017, "c": 6.953}, "sites": [["Th", "2d", "1/3", "2/3", 0.2887], ["N", "2d", "1/3", "2/3", 0.6304], ["S", "1a", 0, 0, 0]], "relaxed_in": "r²SCAN", "starting_structure": "a calculated one from the Materials Project"}, "values": {"refractive_index_at_long_wavelengths": 2.59, "electronic_permittivity": 6.72, "refractive_index_at_589_nm": 2.72, "refractive_index_at_589_nm_by_polarisation": {"across c": 2.73, "along c": 2.71}, "birefringence_at_long_wavelengths": 0.013, "birefringence_at_589_nm": 0.017, "abbe_number": null, "onset_of_direct_absorption_at_1_per_μm_eV": 3.49, "onset_above_band_gap_eV": 1.07, "onset_of_direct_absorption_at_10_per_μm_eV": 3.92, "direct_absorption_at_589_nm_per_μm": 0, "efficiency_of_an_ideal_solar_cell_0.5_μm_thick_by_direct_absorption_percent": 2.4}, "ground_state": {"method": "r²SCAN", "program": "dft", "energy_above_hull_meV_per_atom": 0, "magnetic_order": "none"}, "notes_on_the_results": {"notes": ["Every transition is moved up by 0.58 eV, which makes the least direct gap 2.61 eV, as in HSE06. The band gap in HSE06 is 2.42 eV, and without phonons nothing is absorbed between the two.", "The transition across r²SCAN's least direct gap, at K, is forbidden or nearly so: its Kane energy 2|p|²/m is under 0.01 eV. The first transition at that point whose mean Kane energy is 1 eV or more lies 2.37 eV higher.", "Direct absorption that is under 1 per μm, but can still matter in a thick piece, begins at the least direct gap of 2.61 eV.", "Some polarisation reaches 1 per μm at 3.45 eV, and at 3.65 eV all of them do, a spread of 0.20 eV. By axis, it is first reached at 3.45 eV across c and 3.65 eV along c.", "Up to 10 eV, the mean ε₂, smoothed, has peaks of 12 at 5.4 eV, 12 at 5.9 eV and 7.2 at 8.6 eV.", "The mean index rises by 0.1059 from 656 to 486 nm, for an Abbe number of 16.3, which doesn't count, since the crystal absorbs at or near those wavelengths.", "Sunlight (AM1.5G) offers 7.3 mA/cm² above the band gap of 2.42 eV, of which a film 500 nm thick on a mirror, with no reflection at its front, absorbs 1.2 by direct transitions. With only the radiative loss of a perfect absorber with that gap, a film's efficiency would be 2.4%.", "Spin–orbit coupling, which is left out, narrows the band gap by 0.08 eV, but hardly changes the least direct one."]}, "run_times": {"this_property": ["HSE06 single point (5 atoms, 144 k-points): 6 s on 16 vCPUs (AMD EPYC).", "r²SCAN single point with independent-particle optics, 2 runs (5 atoms, 196 k-points): 5 s (1 k-point for the optics, 33 empty bands) and 3.1 min (44 empty bands) on 4 vCPUs (AMD EPYC).", "Together these used 14 vCPU-minutes."]}}